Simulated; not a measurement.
{"formula": "Zr3Cu2AuAl3", "space_group": "P-62m", "property": "plasma frequency and Fermi velocity", "method": {"name": "r²SCAN", "program": "The DFT code and BoltzTraP2 26.3.1", "known_error": "In our tests on 28 metals, its plasma frequencies missed the measured ones by 13% in the median and were mostly too high, most of all in the magnets Fe and FeSn, at 1.7 and 2.6 times the measured."}, "notes": ["BoltzTraP2 interpolated the bands from 126 irreducible k-points. The sums over the Fermi surface are at 300 K, without spin–orbit coupling. The plasma frequency is Drude's, unscreened. All electrons are taken to have one mean free path λ, which isn't calculated. Correlations that make electrons heavier are left out."], "structure": {"cell": {"a": 6.627, "c": 4.074}, "sites": [["Zr", "3f", 0.4267, 0, 0], ["Cu", "2d", "1/3", "2/3", 0.5], ["Au", "1a", 0, 0, 0], ["Al", "3g", 0.7449, 0, 0.5]], "relaxed_in": "r²SCAN", "starting_structure": "a calculated one from the Open Quantum Materials Database"}, "values": {"plasma_frequency_eV": 1.54, "rms_fermi_velocity_1e5_m_per_s": 2.27, "resistivity_times_mean_free_path_1e-16_ohm_m2": 51.4, "lowest_plasma_frequency_eV": 1.29, "highest_plasma_frequency_eV": 1.94, "resistivity_times_mean_free_path_along_best_axis_1e-16_ohm_m2": 33.9, "resistivity_times_mean_free_path_along_worst_axis_1e-16_ohm_m2": 69.2}, "ground_state": {"method": "r²SCAN", "program": "dft", "energy_above_hull_meV_per_atom": 11, "magnetic_order": "none"}, "notes_on_the_results": {"notes": ["The plasma frequency is 1.29 eV in the ab plane and 1.94 along c, with a root mean square of 1.54. On their own k-mesh, these sums have 0.30 states per eV and atom at the Fermi level.", "The resistivity times λ is 69.2 × 10⁻¹⁶ Ω m² in the ab plane and 33.9 along c, with a harmonic mean of 51.4."]}, "run_times": {"this_property": ["r²SCAN single point with band energies, 2 runs (9 atoms, 360 k-points): 15 s (bands at 56 k-points) and 20 s (bands at 126 k-points) on 4 vCPUs (AMD EPYC).", "r²SCAN single point with band energies (9 atoms, 360 k-points, bands at 320 k-points): 19 s on 16 vCPUs (AMD EPYC).", "BoltzTraP2, band interpolation and Boltzmann transport, 2 runs (9 atoms, 6 bands): 2 s (56 irreducible k-points) and 3 s (126 irreducible k-points) on 4 vCPUs (AMD EPYC).", "Together these used 7.7 vCPU-minutes."]}}